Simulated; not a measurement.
{"formula": "PbCl2", "space_group": "Pnma", "property": "the gap, split-off energies, and Rashba and valley splittings of an insulator", "method": {"name": "a study of the band edges with spin–orbit coupling, starting from the crystal as relaxed in r²SCAN+rVV10", "program": "dft", "settings": {"functional": "r2SCAN"}, "run_in": "r²SCAN with spin–orbit coupling", "as_run": ["The DFT code calculated the crystal again in r²SCAN with spin–orbit coupling, self-consistently and with no atom moved."], "in_general": "The DFT code finds the band edges self-consistently with spin–orbit coupling, on the ground state's structure. A Rashba or other linear coefficient is half the slope at which the spins' branches part, from where time reversal joins them. In r²SCAN, split-off energies lie typically 5% under the measurements in Carrier and Wei (arXiv:cond-mat/0403409). One giant Rashba splitting matches Sakano's photoemission (arXiv:1205.3005). The gaps are too narrow. The DFT code gives the levels and spins. Our own scripts take their differences and slopes, and take the crystal field out of a split-off energy by Hopfield's model."}, "notes": ["The DFT code calculated the crystal again in r²SCAN with spin–orbit coupling, self-consistently and with no atom moved.", "The crystal has an inversion, which with time reversal keeps every level twofold, so no band's spins are split."], "values": {"band_gap_with_spin–orbit_coupling_in_r²SCAN_in_eV": 3.58, "split-off_energy_of_the_valence_edge_in_r²SCAN_in_eV": null, "spin_splitting_at_the_valence_edge_in_r²SCAN_in_meV": 0, "linear_coefficient_of_the_valence_edge's_spin_splitting_in_r²SCAN_in_eV_Å": 0, "share_of_Rashba's_pattern_in_the_valence_edge's_spins_in_r²SCAN_in_%": 0, "share_of_the_valence_edge's_spins_on_one_axis_in_r²SCAN_in_%": null, "overall_share_of_the_valence_edge's_spins_on_one_axis_in_r²SCAN_in_%": null, "split-off_energy_of_the_conduction_edge_in_r²SCAN_in_eV": null, "spin_splitting_at_the_conduction_edge_in_r²SCAN_in_meV": 0, "linear_coefficient_of_the_conduction_edge's_spin_splitting_in_r²SCAN_in_eV_Å": 0, "share_of_Rashba's_pattern_in_the_conduction_edge's_spins_in_r²SCAN_in_%": 0, "share_of_the_conduction_edge's_spins_on_one_axis_in_r²SCAN_in_%": null, "overall_share_of_the_conduction_edge's_spins_on_one_axis_in_r²SCAN_in_%": null, "valley_splitting_of_the_valence_edge_in_r²SCAN_in_meV": 0}, "structure": {"cell": {"a": 7.565, "b": 4.52, "c": 9.05}, "sites": [["Pb", "4c", 0.2382, 0.25, 0.0966], ["Cl", "4c", 0.0208, 0.25, 0.8382], ["Cl", "4c", 0.1422, 0.25, 0.4247]], "relaxed_in": "r²SCAN+rVV10", "starting_structure": "a measured one from the Crystallography Open Database"}, "notes_on_the_results": {"notes": ["Band gap with the coupling: 3.58 eV, indirect, from a point near k = (0, 0.47, 0) to Γ, against 4.30 eV without it. Here k is in the reciprocal axes of the conventional cell.", "Without the coupling, neither edge is a threefold level that lies clear of the other bands, so no split-off energy is given."]}, "run_times": {"this_calculation": ["r²SCAN single point, 2 runs (12 atoms): 5 s (45 k-points) and 18 s (120 k-points) on 4 vCPUs (AMD EPYC).", "r²SCAN single point with band energies, 3 runs (12 atoms, 45 k-points): from 5 s (bands at 73 k-points) to 8 s (bands at 69 k-points) on 16 vCPUs, summing to 18 s.", "r²SCAN single point with band energies (12 atoms, 45 k-points, bands at 10 k-points): 10 s on 4 vCPUs (AMD EPYC).", "r²SCAN+SOC single point with band energies (12 atoms, 45 k-points, with a search for the band edges over many further k-points): 2.9 min on 16 vCPUs (AMD EPYC).", "Together these used 53 vCPU-minutes."]}}